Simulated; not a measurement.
{"material": "amorphous Si₃₇Ge₂₉Te₃₄", "family": "selector and phase-change alloys", "design": {"base": "Ge", "second": "Te", "second_percent": 34, "third": "Si", "third_percent": 37, "fourth": null, "fourth_percent": 0}, "nominal_atomic_percent": {"Ge": 29.0, "Si": 37.0, "Te": 34.0}, "method": "One cell of this glass, which learned potentials quenched from the melt and DFT then relaxed. One cell's values scatter about the glass's. The melts were cooled under a load, which was chosen to bring six trial glasses near their measured densities. So fast a quench leaves more disorder than a real glass has, and the composition may really crystallise or unmix. VASP then calculated the cells in r²SCAN+rVV10 at one k-point, without spin. A cell counts as relaxed if no force is over 0.15 eV/Å. A learned potential proposes how the ions follow a strain or a field, and directions in which it slides are pinned. That can leave one cell's modulus a fifth too high. The moduli are Voigt's averages, an upper bound. Neighbours are counted within 0.4 Å of the sum of their covalent radii but not across four-membered rings, and their means are over the atoms. The mean bond length averages each kind of bond's median. The formation energy is from the elements' crystals and molecules, whose runs had their own cutoff and k-meshes, with no correction. The electrons' responses are plain r²SCAN's. The spectrum is of independent electrons on a finer mesh, with the empty bands raised by HSE06's shift. Tauc's line is fitted where α is 100,000 to 400,000 per cm. The index is at 1550 nm, from that spectrum alone. The index leaves out the defects' absorption, below the Tauc gap or under 0.25 eV in r²SCAN. A nearly gapless cell's index can be a fifth from the others'.", "check_against_measurements": {"summary": "Against measurements on chalcogenide films and glasses, this method's mean error, and its root-mean-square error in a change, were: density 3% low and 4% (32 cases, and 1 with no value); Young's modulus 14% low and 20% (32 cases); index 7% high and 11% (18 cases); dielectric constant κ 4% high and 24% (8 cases, and 2 with no value); Tauc gap 22% low and 29% (27 cases). Over amorphous materials of all sorts, they were 1% high and 2% for 50 bond lengths, and 1% high and 13% for 53 coordination numbers. Between like materials the Tauc gap did no better than predicting no change. There were too few cases to judge dielectric constant κ. No formation energy or thermal conductivity was compared.", "properties": {"density": {"bar": "met", "least_change_taken_as_resolved": "10%"}, "Young's modulus": {"bar": "missed, with an error in a change of 20%, against a bar of 13% and 44% for predicting no change", "least_change_taken_as_resolved": "22%"}, "refractive index": {"bar": "missed, with an error in a change of 11%, against a bar of 3.5% and 22% for predicting no change", "least_change_taken_as_resolved": "13%"}, "mean bond length": {"bar": "missed, with an error in a change of 2.7% among films, against a bar of 2% and 22% for predicting no change", "least_change_taken_as_resolved": "4%"}, "mean coordination number": {"bar": "missed, with an error in a change of 13% (15% among films), against a bar of 10% and 69% for predicting no change", "least_change_taken_as_resolved": "17%"}}, "failed": {"Tauc gap, between like materials": "an error in a change of 29%, against a bar of 9% and 24% for predicting no change"}}, "doubts": ["Its gap in r²SCAN is under 0.25 eV on the spectrum's finer mesh, and defect levels often inflate such a cell's ε∞, which here is 12.7."], "atoms_in_the_cell": {"Ge": 29, "Si": 37, "Te": 34}, "density_g_per_cm3": 4.462, "youngs_modulus_gpa": 42.908, "mean_coordination": 3.32, "mean_bond_length_angstrom": 2.498, "formation_energy_ev_per_atom": 0.115, "static_dielectric_constant": 15.984, "refractive_index": 3.902, "tauc_gap_ev": 0.842, "bulk_modulus_gpa": 26.02, "shear_modulus_gpa": 17.511, "electronic_dielectric_constant": 12.747, "hse06_gap_between_levels_at_gamma_ev": 0.618, "failures": [], "structure_from_the_learned_potential": {"cubic_cell_side_angstrom": 14.053, "positions_angstrom": {"Ge": [[8.907, 1.721, 10.118], [10.997, 5.488, 6.871], [9.72, 2.678, 0.573], [3.784, 11.648, 5.675], [2.592, 6.559, 12.412], [3.136, 6.667, 3.03], [9.624, 13.368, 6.828], [7.926, 1.276, 13.657], [6.943, 10.177, 3.798], [8.731, 12.045, 8.872], [10.513, 10.166, 13.958], [6.463, 11.624, 9.862], [4.996, 7.621, 13.291], [0.527, 7.167, 5.396], [11.767, 13.45, 10.94], [0.973, 0.336, 9.502], [1.157, 1.253, 12.741], [10.181, 12.486, 0.61], [12.78, 0.663, 12.764], [12.842, 0.634, 2.302], [7.396, 6.66, 7.835], [10.458, 1.5, 2.66], [12.418, 2.072, 5.706], [2.365, 1.995, 10.718], [6.754, 11.524, 12.369], [4.68, 6.037, 1.189], [5.024, 5.743, 7.222], [2.962, 12.403, 7.872], [12.66, 0.585, 9.1]], "Si": [[8.907, 8.655, 10.748], [5.863, 6.331, 11.426], [13.187, 4.135, 0.082], [9.4, 13.458, 10.736], [8.272, 2.881, 8.031], [12.841, 11.344, 10.758], [9.131, 5.104, 8.397], [9.744, 9.854, 8.899], [0.56, 12.081, 0.654], [8.529, 13.142, 12.927], [12.406, 2.893, 9.499], [7.552, 4.762, 12.12], [1.191, 4.831, 5.053], [12.608, 3.786, 7.362], [12.522, 9.924, 12.597], [1.178, 11.797, 2.893], [9.506, 6.833, 14.051], [12.421, 7.737, 11.743], [12.081, 10.087, 8.946], [3.094, 9.419, 5.211], [0.835, 1.971, 2.484], [8.455, 9.853, 12.663], [8.472, 4.755, 0.324], [9.21, 13.476, 2.636], [12.536, 13.231, 0.495], [10.219, 7.012, 11.798], [3.26, 12.684, 3.573], [1.121, 2.946, 0.388], [10.211, 2.466, 4.829], [8.635, 1.41, 6.189], [6.919, 7.751, 9.913], [12.035, 13.819, 6.975], [13.78, 3.327, 4.01], [11.575, 2.721, 13.099], [6.893, 14.047, 2.843], [9.472, 5.097, 10.744], [10.653, 3.151, 10.997]], "Te": [[5.157, 9.448, 9.277], [12.336, 4.754, 2.425], [5.766, 3.241, 8.002], [0.643, 9.742, 13.828], [3.838, 5.509, 10.153], [6.382, 1.233, 5.017], [3.616, 4.493, 4.509], [10.938, 8.159, 1.593], [6.73, 2.382, 11.543], [8.845, 8.66, 6.81], [13.484, 13.008, 4.186], [7.432, 8.303, 0.351], [12.959, 11.336, 6.905], [4.475, 10.212, 13.183], [5.817, 1.413, 1.052], [4.922, 13.601, 9.24], [3.323, 4.231, 13.744], [2.114, 8.264, 7.2], [5.077, 8.079, 4.351], [2.532, 13.384, 13.904], [1.275, 9.273, 3.385], [13.111, 7.75, 9.331], [9.655, 11.91, 4.577], [9.453, 4.86, 4.828], [6.895, 5.099, 2.262], [12.051, 7.686, 5.839], [1.284, 11.833, 10.327], [3.039, 1.17, 3.571], [1.886, 0.573, 7.085], [0.308, 3.795, 10.824], [13.953, 6.486, 13.411], [5.455, 11.976, 2.255], [6.273, 11.365, 6.058], [0.919, 4.666, 7.532]]}}, "structure_relaxed_by_dft": {"cubic_cell_side_angstrom": 14.07, "positions_angstrom": {"Ge": [[8.949, 1.73, 10.198], [11.019, 5.449, 6.883], [9.681, 2.674, 0.607], [3.759, 11.727, 5.519], [2.198, 6.462, 11.874], [2.999, 6.709, 2.798], [9.682, 13.321, 6.827], [7.876, 1.295, 13.704], [6.957, 10.123, 3.648], [8.823, 11.998, 8.882], [10.497, 10.189, 14.057], [6.494, 11.64, 9.781], [4.364, 7.59, 12.891], [0.537, 6.868, 5.78], [11.748, 13.512, 10.99], [1.031, 0.341, 9.535], [1.13, 1.307, 12.788], [10.13, 12.526, 0.626], [12.783, 0.709, 12.818], [12.863, 0.635, 2.344], [7.45, 6.645, 7.91], [10.494, 1.525, 2.686], [12.466, 2.045, 5.741], [2.358, 2.047, 10.766], [6.826, 11.456, 12.29], [4.521, 6.183, 0.913], [5.111, 5.667, 7.289], [2.804, 12.234, 7.802], [12.717, 0.61, 9.142]], "Si": [[9.022, 8.686, 10.768], [5.952, 6.414, 11.5], [13.151, 4.184, 0.176], [9.392, 13.479, 10.772], [8.384, 2.823, 8.061], [12.802, 11.397, 10.851], [9.184, 5.061, 8.435], [9.884, 9.813, 8.905], [0.474, 12.079, 0.654], [8.455, 13.17, 12.96], [12.446, 2.923, 9.562], [7.602, 4.812, 12.178], [1.299, 4.716, 5.01], [12.66, 3.77, 7.396], [12.486, 9.942, 12.671], [1.162, 11.76, 2.855], [9.535, 6.902, 0.076], [12.452, 7.724, 11.877], [12.208, 10.087, 9.005], [3.05, 9.49, 5.037], [0.897, 1.931, 2.436], [8.499, 9.808, 12.705], [8.496, 4.802, 0.363], [9.239, 13.525, 2.689], [12.49, 13.265, 0.527], [10.262, 7.015, 11.857], [3.324, 12.628, 3.356], [1.112, 3.032, 0.388], [10.242, 2.454, 4.879], [8.692, 1.348, 6.216], [7.031, 7.786, 9.975], [12.071, 13.838, 7.011], [13.848, 3.23, 4.037], [11.566, 2.751, 13.193], [6.929, 0.02, 2.894], [9.505, 5.103, 10.791], [10.695, 3.175, 11.074]], "Te": [[5.219, 9.415, 9.322], [12.386, 4.745, 2.587], [5.884, 3.17, 8.103], [0.728, 9.817, 13.673], [4.083, 5.512, 9.981], [6.408, 1.216, 5.106], [3.635, 4.484, 4.242], [10.801, 8.301, 1.795], [6.75, 2.418, 11.581], [8.888, 8.649, 6.818], [13.733, 13.181, 4.305], [7.355, 8.179, 0.173], [13.01, 11.305, 6.906], [4.514, 10.263, 13.199], [5.791, 1.477, 1.138], [4.883, 13.518, 9.129], [3.187, 4.314, 13.534], [2.266, 8.294, 7.132], [4.983, 8.134, 4.074], [2.443, 13.465, 14.023], [1.038, 9.319, 3.458], [13.443, 7.868, 9.559], [9.761, 11.879, 4.541], [9.388, 4.823, 4.893], [6.703, 5.227, 2.107], [12.081, 7.675, 6.006], [1.193, 11.956, 10.647], [3.093, 1.095, 3.539], [1.966, 0.587, 7.119], [0.324, 3.89, 10.868], [13.713, 6.611, 13.816], [5.644, 11.987, 2.076], [6.237, 11.261, 5.932], [0.978, 4.702, 7.577]]}}, "run_times": ["melt and quench on a learned NEP in LAMMPS, and an anneal on PET-MAD-S 1.6, 6 runs (100 atoms): 1,169 to 1,263 s each on 4 vCPUs (AMD EPYC).", "r²SCAN+rVV10 relaxation in VASP, 6 runs (100 atoms): 442 to 1,996 s each on 16 vCPUs (AMD EPYC, Intel Xeon).", "r²SCAN response to a field in VASP, 4 runs (100 atoms): 1,467 to 3,637 s each on 16 vCPUs (AMD EPYC, Intel Xeon).", "r²SCAN+rVV10 force constants in VASP, 4 runs (100 atoms): 405 to 620 s each on 16 vCPUs (AMD EPYC, Intel Xeon).", "r²SCAN+rVV10 elastic constants in VASP, 6 runs (100 atoms): 855 to 1,160 s each on 16 vCPUs (AMD EPYC, Intel Xeon).", "HSE06 levels in VASP, 4 runs (100 atoms): 125 to 208 s each on 16 vCPUs (AMD EPYC, Intel Xeon).", "r²SCAN optical spectrum in VASP, 4 runs (100 atoms): 468 to 881 s each on 16 vCPUs (AMD EPYC, Intel Xeon)."]}